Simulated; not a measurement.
{"formula": "MgB7", "space_group": "Imma", "property": "point defect", "of": {"defect": "interstitial H"}, "method": {"name": "HSE06 supercell at one k-point, with the atoms held where r²SCAN left them after a search in PBEsol, and corrected for its size", "program": "VASP 6.6.1, with our DFT code for the band gap and the permittivities, and pydefect 0.10.1 for the correction", "known_error": "Hydrogen's levels were 0.09 eV from measured ones on average in eight semiconductors."}, "notes": ["Charges from +1 to −1 were calculated, in a supercell of 128 atoms whose images lie 10.1 Å apart. There, at one mean-value k-point, away from Γ, VASP relaxed 15 defect structures with PBEsol, and then, with r²SCAN, the best at each charge that the defect held. A relaxation stops, often at its first step in the second functional, once it is predicted to gain under 4 meV more in the first or 8 meV in the second, and that gain is counted. One that runs out of steps may have up to 50 meV left. The size correction (after Kumagai and Oba) uses a static permittivity of 12 to 63 by axis.", "Only its likeliest places were calculated, so a lower one may have been missed. Only the nearest neighbours are listed, so longer bonds may be left out.", "The remaining notes are on the crystal's structure and ground state.", "The gap in r²SCAN is typically 20 to 30% too narrow, by our tests."], "values": {"host_band_gap_eV": 2.16, "stable_charges": [1, -1], "transition_levels": [{"charges": "+1/-1", "above_valence_band_eV": 1.93, "below_conduction_band_eV": 0.23}]}, "structure": {"cell": {"a": 5.957, "b": 10.437, "c": 8.1}, "sites": [["Mg", "4c", 0.25, 0.25, 0.25], ["Mg", "4e", 0, 0.25, 0.6347], ["B", "8h", 0, 0.0825, 0.1761], ["B", "8h", 0, 0.1411, 0.3843], ["B", "8h", 0, 0.1662, 0.9755], ["B", "16j", 0.1557, 0.0637, 0.8368], ["B", "16j", 0.2468, 0.078, 0.0447]], "relaxed_in": "r²SCAN", "starting_structure": "a measured one from the Crystallography Open Database"}, "ground_state": {"method": "r²SCAN", "program": "our DFT code", "energy_above_hull_meV_per_atom": 0, "magnetic_order": "none"}, "notes_on_the_results": {"notes": ["VASP then ran HSE06 on three of the defect's structures and on the perfect cell, with the atoms held. Those are the states that were stable in r²SCAN or might become so, and the hybrid hasn't tested any other charge. The valence-band top is the perfect cell's highest level, moved by r²SCAN's step from its k-point to the true top, and the gap of 2.2 eV is HSE06's by our DFT code.", "As the Fermi level rises through the gap, the defect's charge goes from +1 to −1. (+1/−1) lies 1.93 eV above the valence-band top and 0.23 eV below the conduction-band bottom. It takes more than one electron at once (negative U), and there the charge 0 lies 0.21 eV higher by a hydrogen-like estimate.", "Counting from the valence-band top, the study from r²SCAN's energies, in the same gap, has (+1/−1) at 2.03 eV.", "At a charge of +1, it has 2 B at 1.37 Å. At a charge of −1, it has 2 Mg at 1.66 to 1.80 Å."]}, "run_times": {"this_property": ["Our DFT code, r²SCAN single point (32 atoms, 45 k-points): 5 s on 4 vCPUs (AMD EPYC).", "Our DFT code, HSE06 single point with band energies (32 atoms, 45 k-points, bands at 7 k-points): 78 s on 16 vCPUs (AMD EPYC).", "Our DFT code, r²SCAN single point with band energies (32 atoms, 75 k-points, bands at 4 k-points): 11 s on 4 vCPUs (Intel Xeon).", "Our DFT code, r²SCAN DFPT Γ-point phonons, permittivity and Born charges with their ground state (32 atoms, 72 k-points, further k-points of its own for the field's response): 1.8 min on 16 vCPUs (AMD EPYC).", "Our DFT code, r²SCAN DFPT Γ-point phonons with their ground state (32 atoms, 256 k-points): 62 s on 16 vCPUs (AMD EPYC).", "pydefect, finite-size charge corrections, 17 runs: 2 to 4 s each on 4 vCPUs (AMD EPYC), summing to 54 s.", "Its runs, timed or not, include those on the perfect crystal, and the semilocal search for the defect's structures."]}}